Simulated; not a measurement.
{"formula": "Cs3As", "space_group": "P6_3cm", "property": "relaxed structure and ground state", "method": {"name": "r²SCAN", "program": "ABINIT 10.8.3", "in_general": "The crystal is relaxed with density functional theory in ABINIT, a plane-wave PAW code, using r²SCAN, a meta-GGA functional, with spin. DFT starts from a learned potential's guess (PET-MAD or PET-OMat) where that lies near the starting structure, and from the starting structure too where the guess goes far. A few collinear magnetic orders are tried wherever a moment survives, and the relaxation keeps the starting symmetry unless such an order lowers it. All this is at 0 K, for perfectly ordered crystals, without zero-point energy, spin–orbit coupling, a Hubbard U or long-range dispersion forces. ABINIT's PAW files are the JTH set, which was made with PBE."}, "values": {"volume_Å3_per_atom": 48.33, "density_g_per_cm3": 4.07, "formation_energy_eV_per_atom": -0.408, "band_gap_eV": 0.29, "least_direct_gap_eV": 0.33, "magnetic_order": "none"}, "structure": {"cell": {"a": 10.892, "c": 11.29}, "sites": [["Cs", "2a", 0, 0, 0], ["Cs", "4b", "1/3", "2/3", 0.1333], ["Cs", "6c", 0.2907, 0, 0.2462], ["Cs", "6c", 0.3702, 0, 0.9154], ["As", "6c", 0.3272, 0, 0.5802]], "relaxed_in": "r²SCAN", "starting_structure": "a measured one from the Crystallography Open Database", "before_relaxation": {"space_group": "P6_3cm", "cell": {"a": 10.783, "c": 11.147}, "sites": [["Cs", "2a", 0, 0, 0], ["Cs", "4b", "1/3", "2/3", 0.1258], ["Cs", "6c", 0.2957, 0, 0.2427], ["Cs", "6c", 0.3669, 0, 0.9112], ["As", "6c", 0.3284, 0, 0.5773]]}}, "measured": ["Measured at an unlisted temperature: a = 10.783 Å and c = 11.147 Å (Hirt and Deiseroth, Zeitschrift für Kristallographie - New Crystal Structures 218, 6, 2003; COD 8100296). The relaxed volume is 3.3% larger. In the measured cell, the relaxed fractional coordinates put every atom within 0.06 Å of its measured place."], "notes_on_the_results": {"notes": ["Relaxed Cs₃As: space group P6_3cm, 24 atoms in the primitive cell, 48.33 Å³ per atom, 4.07 g/cm³", "Neighbours: Cs1 has 3 As at 3.68 Å [CsAs₃, with angles of 114°]. Cs2 has 3 As at 3.71 Å [CsAs₃, with angles of 117°]. Cs3 has 3 As (1 at 3.79 and 2 at 3.87 Å) and 1 Cs at 3.83 Å [CsAs₃, with angles of 106 and 121°; 1 more As at 4.56 Å]. Cs4 has 4 As (1 at 3.78, 1 at 3.81 and 2 at 4.25 Å) and 7 Cs at 3.83 to 4.24 Å [CsAs₄ tetrahedron, uneven bonds, angles 93 to 127°]. As has 10 Cs at 3.68 to 4.25 Å.", "Formation energy: −0.408 eV per atom, from bcc Cs (space group Im-3m) and black As (space group Cmce, not its usual form).", "Magnetism: no moments survive from a start with parallel spins.", "Band gap (r²SCAN): 0.29 eV, indirect, from M to Γ. The least direct gap is 0.33 eV, at Γ."]}, "run_times": {"this_calculation": ["ABINIT, r²SCAN single point (24 atoms, 2×2×2 k-mesh, spin-polarised, light settings): 16 min on 16 vCPUs (AMD EPYC).", "The learned potential PET-OMat, finite-difference Hessian to precondition DFT's relaxation, 2 runs (24 atoms): 9 to 10 s each on 4 vCPUs (AMD EPYC).", "ABINIT, r²SCAN relaxation, 2 runs (24 atoms): 40 min (3×3×3 k-mesh, 3 steps) and 64 min (18 k-points, 4 steps) on 16 vCPUs (AMD EPYC).", "ABINIT, r²SCAN single point with band energies (24 atoms, 3×3×3 k-mesh, bands at 65 k-points): 45 min on 16 vCPUs (AMD EPYC).", "Together these used 44 vCPU-hours."]}}